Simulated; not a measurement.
{"formula": "PrAlO3", "space_group": "R-3c", "property": "the elastic constants, and the bulk, shear and Young's moduli", "method": {"name": "small strains, starting from the crystal as relaxed in LDA", "program": "our DFT code", "run_in": "LDA", "as_run": ["Our DFT code strained the relaxed crystal, in LDA."], "in_general": "The cell is strained slightly along each independent direction, its atoms are relaxed, and the elastic constants are read from the stresses, in the ground state's own method and magnetic order. The moduli are Hill's means for a dense polycrystal at 0 K. They say how a perfect crystal gives at first, and nothing of when it yields or breaks. Our DFT code, VASP or ABINIT gives the forces and stresses, and our own scripts fit the constants to them. Outside our DFT code they also relax the atoms, and they correct VASP's stress for its cutoff.", "caveats": ["Our PAW files hold the 4f electrons of Pr in the core, as those of a trivalent ion, so its 4f moments and levels are left out unless a method treats that shell by name."]}, "notes": ["Our DFT code strained the relaxed crystal, in LDA."], "structure": {"cell": {"a": 5.294, "c": 12.827}, "sites": [["Pr", "6a", 0, 0, 0.25], ["Al", "6b", 0, 0, 0], ["O", "18e", 0.4579, 0, 0.25]], "relaxed_in": "LDA", "starting_structure": "a calculated one from the Materials Project"}, "values": {"bulk_modulus_in_GPa": 215, "shear_modulus_in_GPa": 118, "Young's_modulus_in_GPa": 299}, "notes_on_the_results": {"notes": ["Elastic constants in GPa (atoms relaxed under strains of about 1%, x along a and y in the plane of a and b): C₁₁ = 367, C₁₂ = 157, C₁₃ = 113, C₃₃ = 432, C₄₄ = 134, C₁₄ = 44.3.", "A polycrystal, by Hill's mean: bulk modulus 215 GPa, shear modulus 118 GPa, Young's modulus 299 GPa, Poisson's ratio 0.27."]}, "run_times": {"this_calculation": ["Our DFT code, LDA relaxation in a fixed cell for the elastic constants, 5 runs (10 atoms, 6×6×6 k-mesh): from 2 s (1 step) to 2.3 min (19 steps) on 4 vCPUs (AMD EPYC), summing to 3.3 min."]}}